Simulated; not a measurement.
{"formula": "BaN2", "space_group": "C2/c", "property": "electron–phonon coupling and superconductivity", "method": {"name": "An attempt at harmonic phonons and their coupling to the electrons by linear response in r²SCAN, without spin–orbit coupling, and then at the isotropic Eliashberg equations, with an assumed μ* of 0.13, the conventional value (arXiv:cond-mat/9604124), which we take at the phonons' root mean square energy", "program": "dft", "known_error": "In our tests on 39 superconductors it gave 0.3 to 5.5 times the measured transition temperature, and typically 1.3 times, on 20 its λ was typically 1.5 times the value inferred from experiment, and a few metals that hardly superconduct, or don't, got transitions of up to 12 K."}, "notes": ["The remaining notes are on the crystal's structure and ground state.", "r²SCAN makes azides too stable beside N₂. So an azide can seem stable though the real one would release energy by giving off N₂."], "caution": "Some of these results are doubtful; see the notes after them.", "values": {"electron_phonon_coupling_lambda": null, "superconducting_temperature_K": null}, "structure": {"cell": {"a": 7.162, "b": 4.406, "c": 7.324, "beta": 105.28}, "sites": [["Ba", "4e", 0, 0.1989, 0.25], ["N", "8f", 0.2033, 0.3552, 0.9546]], "relaxed_in": "r²SCAN", "starting_structure": "a measured one from the Crystallography Open Database"}, "ground_state": {"method": "r²SCAN", "program": "dft", "energy_above_hull_meV_per_atom": 0, "magnetic_order": "antiferromagnetic"}, "notes_on_the_results": {"notes": ["No value is given. The ground state has moments, which a run in PBEsol didn't keep, and this calculation is of the crystal without them.", "The run's numbers follow all the same. They may be far off.", "The DFT code relaxed the crystal again in r²SCAN, where its volume is 0.6% smaller. Linear response gave its harmonic phonons and their coupling to the electrons, on a mesh that stands for a supercell 11 Å wide. The electrons' smearing of 0.4 eV, with which the phonons were calculated, can hide a weak charge-density wave. For the sums over the Fermi surface, the phonons and their coupling were interpolated onto a much denser mesh.", "Coupling: λ = 0.29, with 0.48 states per eV per atom at r²SCAN's Fermi level. The phonons that couple have a logarithmic mean of 20.4 meV and a root mean square of 42.9 meV, so λ⟨ω²⟩ = 530 meV². That product goes inversely as the mass of the atoms that move, so it weighs light atoms most, and compares the strength of scattering only between crystals of like masses. The highest phonon is 200.2 meV.", "Phonons under 23.5 meV give half of λ. By wavevector, the 44% of the zone that couples most strongly gives half. The three lowest of the 18 branches give 26%. By the atoms that move, Ba gives 0.12 and N gives 0.17.", "Transition: the isotropic Eliashberg equations give none down to 0.1 K with an assumed repulsion of μ* = 0.13, or even 0.10.", "The coupling makes the electrons 1 + λ = 1.29 times as heavy, and with that their heat capacity over the temperature is γ = 4.34 mJ/(mol K²) per formula unit. The bands alone give a plasma energy of E = 4.7 eV and a Fermi speed of v = 0.57 × 10⁶ m/s, in the mean over directions. With no isotropic transition, no gap, penetration depth or coherence length is given.", "With an eighth of the points on the mesh for the Fermi surface, λ comes out within 1%. The full mesh's density of states is within 3% of the converged one. The phonons' own mesh wasn't refined. The phonons were calculated directly at none of the wavevectors that would double the primitive cell, so an instability there could be missed.", "The remaining notes are on the crystal's structure and ground state.", "An estimate puts this formula's other structure higher. It rests on a stored DFT result in the DFT code's r²SCAN.", "Only some starts reach its moments, and DFT often gives such a metal moments that the real one lacks, so this one's may not be real.", "In its magnetic order, a distortion strains the crystal by up to 0.3%, which is averaged out in the structure that is given."]}, "run_times": {"this_property": ["r²SCAN single point, 2 runs (6 atoms): 6 s (96 k-points) and 22 s (768 k-points) on 4 vCPUs (AMD EPYC).", "r²SCAN relaxation (6 atoms, 405 k-points, 5 steps): 10 s on 16 vCPUs (AMD EPYC).", "r²SCAN DFPT electron–phonon coupling with its ground state, Boltzmann resistivity and Eliashberg equations (6 atoms, 405 k-points, 15-point q-mesh, 7,680-point fine k- and q-mesh): 2.1 h on 60 vCPUs (Intel Xeon).", "Together these used 128 vCPU-hours."]}}